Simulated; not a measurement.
{"formula": "Sr2CdGe2OS6", "space_group": "P-42_1m", "property": "relaxed structure and ground state", "method": {"name": "r²SCAN+D3", "program": "dft", "in_general": "The crystal is relaxed with density functional theory in a plane-wave PAW code, using r²SCAN+D3, with spin. That is r²SCAN, a meta-GGA functional, with the D3(BJ) correction for dispersion forces. DFT starts from a learned potential's guess (PET-MAD or PET-OMat) where that lies near the starting structure, and from the starting structure too where the guess goes far. A few collinear magnetic orders are tried wherever a moment survives, and the relaxation keeps the starting symmetry unless such an order lowers it. All this is at 0 K, for perfectly ordered crystals, without zero-point energy, spin–orbit coupling or a Hubbard U. D3 adds an attraction between pairs of atoms, whose strength goes by their elements and their numbers of neighbours. It is used with Becke–Johnson damping and without its three-body term. D4 has one, but its pair terms differ too, since they depend on charges and have other fitted numbers. In the binding between layers, chains or molecules, that difference outweighed the triples in about half of 38 crystals that we compared. For some elements the pairs' strength can change abruptly with the number of neighbours, which put steps of up to 75 meV per atom in the energies of their measured crystals as we scaled the cells. Such steps turned up with Cr, Mn, Fe, Co, Ni, Ge, Mo, Tc, Ru, Pd, In, Sn, W, Re, Tl and Pb, though seldom with some of them."}, "notes": ["The dispersion term of r²SCAN+D3 can change abruptly with an atom's number of neighbours. As we scaled measured crystals' cells, this put steps of up to 5 meV per atom in the energies of some with Ge. We didn't check this crystal or its elements' references for such a step. One could make its cell and energy wrong."], "structure": {"cell": {"a": 9.606, "c": 6.201}, "sites": [["Sr", "4e", 0.1551, 0.6551, 0.4874], ["Cd", "2a", 0, 0, 0], ["Ge", "4e", 0.3756, 0.8756, 0.0962], ["O", "2c", 0, 0.5, 0.786], ["S", "4e", 0.3656, 0.8656, 0.7504], ["S", "8f", 0.0625, 0.1837, 0.7322]], "relaxed_in": "r²SCAN+D3", "starting_structure": "a measured one from the Crystallography Open Database", "before_relaxation": {"space_group": "P-42_1m", "cell": {"a": 9.608, "c": 6.208}, "sites": [["Sr", "4e", 0.1563, 0.6563, 0.4885], ["Cd", "2a", 0, 0, 0], ["Ge", "4e", 0.3757, 0.8757, 0.0952], ["O", "2c", 0, 0.5, 0.7896], ["S", "4e", 0.3658, 0.8658, 0.75], ["S", "8f", 0.0624, 0.1842, 0.734]]}}, "values": {"volume_Å3_per_atom": 23.84, "density_g_per_cm3": 3.72, "formation_energy_eV_per_atom": -1.432, "band_gap_eV": 2.95, "least_direct_gap_eV": 3.03, "magnetic_order": "none"}, "measured": ["The calculation began from the structure of COD 7245028 (Tian et al., RSC Advances, 2022, doi:10.1039/D2RA02605H)."], "notes_on_the_results": {"notes": ["Relaxed Sr₂CdGe₂OS₆: space group P-42_1m, 24 atoms in the primitive cell, 23.84 Å³ per atom, 3.72 g/cm³", "Neighbours: Sr has 1 O at 2.81 Å and 7 S at 3.01 to 3.29 Å. Cd has 4 S at 2.50 Å [CdS₄ tetrahedron, angles 97 to 116°]. Ge has 1 O at 1.84 Å and 3 S (1 at 2.15 and 2 at 2.21 Å) [GeOS₃ tetrahedron, angles 100 to 117°]. O has 2 Ge at 1.84 Å (133° apart) and 2 Sr at 2.81 Å. S1 has 1 Ge at 2.15 Å and 3 Sr (2 at 3.15 and 1 at 3.29 Å). S2 has 1 Ge at 2.21 Å, 1 Cd at 2.50 Å (Ge–S–Cd 109°) and 2 Sr at 3.01 and 3.05 Å. The shortest Ge–Ge distance is 3.38 Å, Sr–Ge 3.74 Å and Cd–Ge 3.85 Å.", "Formation energy: −1.432 eV per atom, from fcc Sr (space group Fm-3m, ferromagnetic in r²SCAN+D3, unlike the real metal; the moments lower it by about 8 meV per atom), hcp Cd (space group P6_3/mmc), Ge (space group Fd-3m), O₂ molecules and orthorhombic S₈ (space group Fddd).", "Magnetism: no moments survive from a start with parallel spins.", "Band gap (r²SCAN+D3): 2.95 eV, indirect, from Z to Γ. The least direct gap is 3.03 eV, at Γ."]}, "run_times": {"this_calculation": ["The learned potential PET-MAD, first guess at the structure, which DFT may not use (24 atoms): 12 s on 4 vCPUs (AMD EPYC).", "r²SCAN+D3 single point, 2 runs (24 atoms): 31 s (16 k-points, spin-polarised) and 32 s (72 k-points) on 4 vCPUs.", "r²SCAN+D3 relaxation (24 atoms, 16 k-points, 5 steps): 20 s on 4 vCPUs (AMD EPYC).", "r²SCAN+D3 single point with band energies, 2 runs (24 atoms, 16 k-points): 11 s (bands at 23 k-points) and 16 s (bands at 36 k-points) on 16 vCPUs (AMD EPYC).", "s-dftd3, D3 dispersion energies at several volumes (24 atoms): 1 s on 4 vCPUs (AMD EPYC).", "Together these used 14 vCPU-minutes."]}}